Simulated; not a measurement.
{"formula": "RbTlCuCl4", "space_group": "P2_1/m", "property": "electric field gradients and quadrupole couplings", "method": {"name": "r²SCAN+U+rVV10 (U = 3 eV on Cu)", "program": "dft", "known_error": "In our tests on 74 crystals, none a known magnet or with a U, 83 quadrupole couplings lay typically 10% from the measured ones, but small ones can be far off, and in four salts with nearly degenerate d orbitals Fe's Mössbauer splittings were mostly 1.6 to 3 times too large."}, "notes": ["The gradients are for atoms at rest. Vzz is the tensor's principal value of largest size. A coupling is the size of eQVzz/h, for the isotope's tabulated quadrupole moment Q (Stone, IAEA, INDC(NDS)-0833, 2021). A site's number counts its element's sites in the structure's order.", "Spin–orbit coupling is left out, which can move the gradients at and beside Tl. In our tests it moved some heavy elements' by next to nothing, and Bi's in Bi₂Se₃ by over half.", "We haven't compared a gradient at Tl with measurement, so the known error doesn't cover it.", "The gradients are those of the magnetic state, whose order, uneven filling of the orbitals or slight distortion can give a site a gradient or an asymmetry that the structure's symmetry forbids. Where it makes a site's atoms differ, the largest is given. An NQR line leaves out the hyperfine field of that order, which would split it.", "The remaining notes are on the crystal's structure and ground state.", "In our tests on five chlorides and bromides, the gap in r²SCAN with a U was up to 1.5 eV too narrow.", "r²SCAN+U+rVV10 can choose the wrong magnetic order, or give one to a crystal that really has none.", "Where Cu is beyond divalent, the gap and the moments can be false: r²SCAN with a U gave both to LaCuO₃, whose films are paramagnetic metals (Wang et al., arXiv:2504.07369, 2025)."], "caution": "The crystal's structure or ground state is in some doubt; see the notes after the results.", "structure": {"cell": {"a": 6.526, "b": 7.138, "c": 9.162, "beta": 111.6}, "sites": [["Rb", "2e", 0.2026, 0.25, 0.0496], ["Tl", "2e", 0.2819, 0.25, 0.5732], ["Cu", "2e", 0.7783, 0.25, 0.2105], ["Cl", "2e", 0.619, 0.25, 0.385], ["Cl", "2e", 0.6532, 0.25, 0.9482], ["Cl", "4f", 0.0096, 0.0103, 0.7265]], "relaxed_in": "r²SCAN+U+rVV10 (U = 3 eV on Cu)", "starting_structure": "a calculated one from the Alexandria database"}, "values": {"sites": {"Rb": {"Vzz_1e21_V_per_m2": -3.17, "asymmetry": 0.4, "isotope": "87Rb", "quadrupole_coupling_size_MHz": 10.2, "highest_NQR_line_MHz": 5.25}, "Tl": {"Vzz_1e21_V_per_m2": -4.9, "asymmetry": 0.8}, "Cu": {"Vzz_1e21_V_per_m2": -16.7, "asymmetry": 0.73, "Vzz_axis": "at 67° to its shortest bond (to Cl)", "isotope": "63Cu", "quadrupole_coupling_size_MHz": 89.0, "highest_NQR_line_MHz": 48.3}, "Cl1": {"Vzz_1e21_V_per_m2": 13.0, "asymmetry": 0.11, "isotope": "35Cl", "quadrupole_coupling_size_MHz": 25.7, "highest_NQR_line_MHz": 12.9}, "Cl2": {"Vzz_1e21_V_per_m2": 11.8, "asymmetry": 0.23, "isotope": "35Cl", "quadrupole_coupling_size_MHz": 23.4, "highest_NQR_line_MHz": 11.8}, "Cl3": {"Vzz_1e21_V_per_m2": 8.78, "asymmetry": 0.28, "isotope": "35Cl", "quadrupole_coupling_size_MHz": 17.3, "highest_NQR_line_MHz": 8.79}}}, "ground_state": {"method": "r²SCAN+U+rVV10", "program": "dft", "energy_above_hull_meV_per_atom": 54, "magnetic_order": "antiferromagnetic", "kind_of_order_is_decided_in_this_method": false}, "notes_on_the_results": {"notes": ["By Löwdin's projections, Cu's d orbitals hold 9.41 electrons, and dxy + dx²−y² − (dxz + dyz)/2 − dz² is −0.51, with z along the axis of Vzz. These counts move charge from anions to cations, so they compare only between sites with like neighbours, and to about 0.03 electron. A positive imbalance makes Vzz more positive, but uneven p orbitals, which aren't counted, often outweigh it.", "The remaining notes are on the crystal's structure and ground state.", "The magnetic order is undecided, since the lowest states are too close to rank with confidence.", "The gap depends on the order: in r²SCAN+U+rVV10 and on the same k-points, another state, with a net moment of 1.0 μB per formula unit, has a gap that is 0.11 eV narrower.", "The electrons with a U may settle in several states, and this is the lowest that a search found in this cell."]}, "run_times": {"this_property": ["r²SCAN+U+rVV10 single point with electric field gradients (28 atoms, 48 k-points, spin-polarised): 92 s on 16 vCPUs (Intel Xeon).", "r²SCAN+U+rVV10 single point (28 atoms, 48 k-points, spin-polarised): 67 s on 16 vCPUs (Intel Xeon).", "Together these used 42 vCPU-minutes."]}}